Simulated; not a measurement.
{"formula": "C3H10Br3NSn", "space_group": "P2_1", "property": "orbital make-up of the electronic states", "method": {"name": "r²SCAN+rVV10, with Löwdin's projections of the states", "program": "our DFT code", "known_error": "In our tests on 61 crystals, our DFT code and VASP agreed within 0.05 eV on a centre and 1 point on a share nine times in ten, but another choice of orbitals often changes a share by 10 to 60% of itself, and typically moves a centre by 0.1 eV, or by 0.3 for an early metal's d and 0.7 for a metal's p."}, "notes": ["Our DFT code projects the states on free atoms' orbitals, made orthogonal by Löwdin's method, and our own script averages over energy, so counts and shares are approximate.", "A shell's centre is the mean energy of the middle 80% of its filled states, over all its element's atoms, and its marks are the means around their 10% and 90% points. Its count includes its share of the bonds, so a formally empty shell has one too.", "Energies are from the valence-band top, and states are counted down to −12 eV, or −17 for Sn 5s. A shell may have gaps between its marks, so its centre is a mean and needn't be a level. Weight in a distant band can pull a mark far out, and the centre too.", "The shares of the highest filled and the lowest empty state are means over any states that are degenerate with them. Those within 0.3 eV can differ, since a flatter band nearby can outweigh that state.", "The rest of the states lies in shells that aren't named, such as most elements' outer s, or in no orbital, as between the atoms.", "These states are calculated without spin–orbit coupling, which would split Br 4p and Sn 5p.", "The remaining notes are on the crystal's structure and ground state.", "In a crystal of molecules, the gap in r²SCAN+rVV10 was typically 35 to 45% narrower than by G₀W₀ in our tests.", "With spin–orbit coupling a gap in r²SCAN+rVV10 is usually too narrow, so it needn't be nearer the real one than the gap without."], "caution": "Some of these results are doubtful; see the notes after them.", "values": {"filled_shells": {"N 2p": {"electrons_per_atom": 2.7, "centre_eV": -7.3, "lower_mark_eV": -10.0, "upper_mark_eV": -4.8}, "H 1s": {"electrons_per_atom": 0.6, "centre_eV": -5.74, "lower_mark_eV": -9.3, "upper_mark_eV": -4.7}, "Sn 5s": {"electrons_per_atom": 1.9, "centre_eV": -5.08, "lower_mark_eV": -8.4, "upper_mark_eV": -0.6}, "Sn 5p": {"electrons_per_atom": 1.3, "centre_eV": -2.55, "lower_mark_eV": -3.5, "upper_mark_eV": -0.6}, "C 2p": {"electrons_per_atom": 3.1, "centre_eV": -5.71, "lower_mark_eV": -8.2, "upper_mark_eV": -4.6}, "Br 4p": {"electrons_per_atom": 5.5, "centre_eV": -1.98, "lower_mark_eV": -3.7, "upper_mark_eV": -1.2}}, "shares_within_0.3_eV_of_the_valence_band_top_percent": {"Br 4p": 52, "Sn 5s": 27, "Sn 5p": 18, "the rest": 1}, "shares_within_0.3_eV_of_the_conduction_band_bottom_percent": {"Sn 5p": 74, "Br 4p": 13, "Sn 5s": 1, "C 2p": 1, "H 1s": 1, "the rest": 10}, "shares_of_the_highest_filled_state_percent": {"Br 4p": 49, "Sn 5s": 29, "Sn 5p": 21, "the rest": 1}, "shares_of_the_lowest_empty_state_percent": {"Sn 5p": 79, "Br 4p": 10, "C 2p": 1, "the rest": 10}}, "structure": {"cell": {"a": 6.172, "b": 12.323, "c": 6.41, "beta": 95.9}, "sites": [["N", "2a", 0.0297, -0.0023, 0.0862], ["H", "2a", 0.0816, 0.5521, 0.6328], ["H", "2a", 0.0814, 0.9278, 0.7958], ["H", "2a", 0.0645, 0.1505, 0.9484], ["H", "2a", 0.1682, 0.5008, 0.2003], ["H", "2a", 0.1289, 0.9425, 0.17], ["H", "2a", 0.1384, 0.3707, 0.0792], ["H", "2a", 0.2516, 0.4539, 0.7749], ["H", "2a", 0.2455, 0.5907, 0.8674], ["H", "2a", 0.2187, 0.1316, 0.1981], ["H", "2a", 0.3029, 0.0681, 0.9683], ["Sn", "2a", 0.4278, 0.774, 0.4926], ["C", "2a", 0.0546, 0.4451, 0.1147], ["C", "2a", 0.1512, 0.5255, 0.787], ["C", "2a", 0.1646, 0.0944, 0.0479], ["Br", "2a", -0.0114, 0.7652, 0.4464], ["Br", "2a", 0.423, 0.7893, 0.0731], ["Br", "2a", 0.419, 0.9906, 0.5386]], "relaxed_in": "r²SCAN+rVV10", "starting_structure": "a measured one from the Crystallography Open Database"}, "ground_state": {"method": "r²SCAN+rVV10", "program": "our DFT code", "energy_above_hull_meV_per_atom": 67, "magnetic_order": "none"}, "notes_on_the_results": {"notes": ["What a shell has below the lowest energy that is counted, as in the 2s bands of N, O and F, is left out, so its count can be short. That limit may run through a band here, so the marks and centres of N 2p may depend on it.", "The remaining notes are on the crystal's structure and ground state.", "Its volume ends 7% smaller than in the measured structure from which it began. The calculation leaves out thermal and zero-point expansion."]}, "run_times": {"this_property": ["Our DFT code, r²SCAN+rVV10 single point with density of states (36 atoms, 48 k-points, 405-point k-mesh for the density of states): 2.2 min on 16 vCPUs (Intel Xeon)."]}}